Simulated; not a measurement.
{"series": "ZrO2 with n N on anion sites and n H on anion sites, in a cell of 32 formula units, stress-free", "what_changes": "the number n", "about": "These values are gathered from the members' own records, and the series may have further members that aren't given here. A pair of members is compared in the methods that have both. The methods disagree on it if two put it in opposite orders, each by more than any stated margin, and it's otherwise too close to tell if one is within that margin. Signs are counted likewise. A percentage is null where the mean size is within the margin. Agreement between methods doesn't show that they're right.", "quantities": [{"quantity": "the monoclinic (P2₁/c) phase's energy over the polar phase's, in meV per formula unit", "methods_and_checks": ["DFT, from structures that the learned potential PET-MAD proposed. Each semilocal functional has its own relaxations, and any other method is a single point on those of r²SCAN+rVV10. The nearest checks against measurements follow, for r²SCAN+rVV10. The tetragonal phase's energy over the monoclinic's at 0 K, against the heats of that change in hot HfO2 and ZrO2: 28% too high on 2 values (mark 30%); the change is 98% off. This missed our marks. Whether the dopants with which one lab found a high remanent polarisation (Y, La, Sr, Ba, Nd, Sm and Er) favour polar over monoclinic HfO2, at 6.25%, more than those with a low one (Al, Ga, In, Mg, Co and Ni): 42 of 42 pairs go the right way. This met our marks. The order within either group wasn't tested. Which way HfO2's phases move with more Y, Sr, Ba, Mg or Ce, against experiment: 5 of 6 go the right way. This met our marks. The wrong one is Mg's."], "members": [{"member": "n = 0 (Zr32O64)", "r²SCAN+rVV10": -34.2, "r²SCAN": -50.4, "PBEsol": -52.7, "LDA": -39.5, "HSE06": -62.7, "RPA@r²SCAN": -39.3}, {"member": "n = 1 (Zr32O62NH)", "r²SCAN+rVV10": -41.3, "r²SCAN": -57.5, "PBEsol": -59.1, "LDA": -46.3, "HSE06": -70.2}, {"member": "n = 2 (Zr32O60N2H2)", "r²SCAN+rVV10": -45.6, "r²SCAN": -61.6, "PBEsol": -63.0, "LDA": -50.6, "HSE06": -74.6}], "agreement": {"margin": 2.0, "all methods": {"on_each_member's_sign": {"agree": 3, "disagree": 0}, "on_each_pair's_order": {"agree": 3, "disagree": 0}}, "r²SCAN against r²SCAN+rVV10": {"on_each_member's_sign": {"agree": 3, "disagree": 0}, "on_each_pair's_order": {"agree": 3, "disagree": 0}, "mean_difference": -16.1, "mean_absolute_difference_as_percent_of_the_mean_size": 40.0, "mean_absolute_difference_in_changes_between_members_as_percent_of_their_mean_size": 1.8}, "PBEsol against r²SCAN+rVV10": {"on_each_member's_sign": {"agree": 3, "disagree": 0}, "on_each_pair's_order": {"agree": 3, "disagree": 0}, "mean_difference": -17.9, "mean_absolute_difference_as_percent_of_the_mean_size": 44.3, "mean_absolute_difference_in_changes_between_members_as_percent_of_their_mean_size": 9.6}, "LDA against r²SCAN+rVV10": {"on_each_member's_sign": {"agree": 3, "disagree": 0}, "on_each_pair's_order": {"agree": 3, "disagree": 0}, "mean_difference": -5.1, "mean_absolute_difference_as_percent_of_the_mean_size": 12.6, "mean_absolute_difference_in_changes_between_members_as_percent_of_their_mean_size": 2.6}, "HSE06 against r²SCAN+rVV10": {"on_each_member's_sign": {"agree": 3, "disagree": 0}, "on_each_pair's_order": {"agree": 3, "disagree": 0}, "mean_difference": -28.8, "mean_absolute_difference_as_percent_of_the_mean_size": 71.3, "mean_absolute_difference_in_changes_between_members_as_percent_of_their_mean_size": 4.4}}}, {"quantity": "the tetragonal (P4₂/nmc) phase's energy over the polar phase's, in meV per formula unit", "methods_and_checks": ["DFT, from structures that the learned potential PET-MAD proposed. Each semilocal functional has its own relaxations, and any other method is a single point on those of r²SCAN+rVV10. The nearest checks against measurements follow, for r²SCAN+rVV10. The tetragonal phase's energy over the monoclinic's at 0 K, against the heats of that change in hot HfO2 and ZrO2: 28% too high on 2 values (mark 30%); the change is 98% off. This missed our marks. Whether the dopants with which one lab found a high remanent polarisation (Y, La, Sr, Ba, Nd, Sm and Er) favour polar over monoclinic HfO2, at 6.25%, more than those with a low one (Al, Ga, In, Mg, Co and Ni): 42 of 42 pairs go the right way. This met our marks. The order within either group wasn't tested. Which way HfO2's phases move with more Y, Sr, Ba, Mg or Ce, against experiment: 5 of 6 go the right way. This met our marks. The wrong one is Mg's."], "members": [{"member": "n = 0 (Zr32O64)", "r²SCAN+rVV10": 26.8, "r²SCAN": 30.4, "PBEsol": 26.0, "LDA": 10.1, "HSE06": 31.7, "RPA@r²SCAN": 24.3}, {"member": "n = 1 (Zr32O62NH)", "r²SCAN+rVV10": 25.1, "r²SCAN": 29.3, "PBEsol": 24.4, "LDA": 8.0, "HSE06": 30.6}, {"member": "n = 2 (Zr32O60N2H2)", "r²SCAN+rVV10": 19.0, "r²SCAN": 24.8, "PBEsol": 18.3, "LDA": 0.6, "HSE06": 26.3}], "agreement": {"margin": 2.0, "all methods": {"on_each_member's_sign": {"agree": 2, "disagree": 0, "too_close_to_tell": 1}, "on_each_pair's_order": {"agree": 2, "disagree": 0, "too_close_to_tell": 1}}, "r²SCAN against r²SCAN+rVV10": {"on_each_member's_sign": {"agree": 3, "disagree": 0}, "on_each_pair's_order": {"agree": 2, "disagree": 0, "too_close_to_tell": 1}, "mean_difference": 4.53, "mean_absolute_difference_as_percent_of_the_mean_size": 19.2, "mean_absolute_difference_in_changes_between_members_as_percent_of_their_mean_size": 28.2}, "PBEsol against r²SCAN+rVV10": {"on_each_member's_sign": {"agree": 3, "disagree": 0}, "on_each_pair's_order": {"agree": 2, "disagree": 0, "too_close_to_tell": 1}, "mean_difference": -0.733, "mean_absolute_difference_as_percent_of_the_mean_size": 3.1, "mean_absolute_difference_in_changes_between_members_as_percent_of_their_mean_size": 1.3}, "LDA against r²SCAN+rVV10": {"on_each_member's_sign": {"agree": 2, "disagree": 0, "too_close_to_tell": 1}, "on_each_pair's_order": {"agree": 2, "disagree": 0, "too_close_to_tell": 1}, "mean_difference": -17.4, "mean_absolute_difference_as_percent_of_the_mean_size": 73.6, "mean_absolute_difference_in_changes_between_members_as_percent_of_their_mean_size": 21.8}, "HSE06 against r²SCAN+rVV10": {"on_each_member's_sign": {"agree": 3, "disagree": 0}, "on_each_pair's_order": {"agree": 2, "disagree": 0, "too_close_to_tell": 1}, "mean_difference": 5.9, "mean_absolute_difference_as_percent_of_the_mean_size": 25.0, "mean_absolute_difference_in_changes_between_members_as_percent_of_their_mean_size": 30.8}}}, {"quantity": "the polar phase's gap, in eV", "methods_and_checks": ["DFT, from structures that the learned potential PET-MAD proposed. Each semilocal functional has its own relaxations, and any other method is a single point on those of r²SCAN+rVV10. The gap counts a defect's level. The nearest checks against measurements follow. The HSE06 gap, against a film of Hf0.5Zr0.5O2: 6% too high on 1 value (mark 10%). This met our marks."], "members": [{"member": "n = 0 (Zr32O64)", "r²SCAN+rVV10": 4.4, "r²SCAN": 4.4, "PBEsol": 3.87, "LDA": 3.9, "HSE06": 5.52, "G₀W₀@r²SCAN": 5.76}, {"member": "n = 1 (Zr32O62NH)", "r²SCAN+rVV10": 3.99, "r²SCAN": 4.0, "PBEsol": 3.5, "LDA": 3.48, "HSE06": 4.96}, {"member": "n = 2 (Zr32O60N2H2)", "r²SCAN+rVV10": 3.89, "r²SCAN": 3.9, "PBEsol": 3.4, "LDA": 3.38, "HSE06": 4.83}], "agreement": {"margin": 0.03, "all methods": {"on_each_member's_sign": {"agree": 3, "disagree": 0}, "on_each_pair's_order": {"agree": 3, "disagree": 0}}, "r²SCAN against r²SCAN+rVV10": {"on_each_member's_sign": {"agree": 3, "disagree": 0}, "on_each_pair's_order": {"agree": 3, "disagree": 0}, "mean_difference": 0.00667, "mean_absolute_difference_as_percent_of_the_mean_size": 0.2, "mean_absolute_difference_in_changes_between_members_as_percent_of_their_mean_size": 2.0}, "PBEsol against r²SCAN+rVV10": {"on_each_member's_sign": {"agree": 3, "disagree": 0}, "on_each_pair's_order": {"agree": 3, "disagree": 0}, "mean_difference": -0.503, "mean_absolute_difference_as_percent_of_the_mean_size": 12.3, "mean_absolute_difference_in_changes_between_members_as_percent_of_their_mean_size": 7.8}, "LDA against r²SCAN+rVV10": {"on_each_member's_sign": {"agree": 3, "disagree": 0}, "on_each_pair's_order": {"agree": 3, "disagree": 0}, "mean_difference": -0.507, "mean_absolute_difference_as_percent_of_the_mean_size": 12.4, "mean_absolute_difference_in_changes_between_members_as_percent_of_their_mean_size": 2.0}, "HSE06 against r²SCAN+rVV10": {"on_each_member's_sign": {"agree": 3, "disagree": 0}, "on_each_pair's_order": {"agree": 3, "disagree": 0}, "mean_difference": 1.01, "mean_absolute_difference_as_percent_of_the_mean_size": 24.7, "mean_absolute_difference_in_changes_between_members_as_percent_of_their_mean_size": 35.3}}}, {"quantity": "the barrier to uniform reversal by the tetragonal structure, in meV per formula unit", "methods_and_checks": ["DFT, from structures that the learned potential PET-MAD proposed. Each semilocal functional has its own relaxations, and any other method is a single point on those of r²SCAN+rVV10. A barrier is its top over the starting state, so it leaves out the larger climb from any lower structure on the way. Barriers have no measured values. The nearest checks against measurements follow, for r²SCAN+rVV10. The steepest slope of a uniform reversal's energy against its polarisation, on the route where it's least, against the coercive fields along c of (111) HfO2 films with Ce, Y or Zr: 7.7 times as large on 5 values (mark 50%). This missed our marks. Films switch by nuclei and moving walls."], "members": [{"member": "n = 0 (Zr32O64)", "r²SCAN+rVV10": 42.2, "r²SCAN": 40.8, "PBEsol": 41.5, "LDA": 39.0, "HSE06": 41.1, "RPA@r²SCAN": 45.6}, {"member": "n = 1 (Zr32O62NH)", "r²SCAN+rVV10": 38.9, "r²SCAN": 38.2, "PBEsol": 38.4, "LDA": 35.1, "HSE06": 38.7}, {"member": "n = 2 (Zr32O60N2H2)", "r²SCAN+rVV10": 35.0, "r²SCAN": 35.3, "PBEsol": 34.8, "LDA": 30.5, "HSE06": 35.8}], "agreement": {"margin": 2.0, "all methods": {"on_each_member's_sign": {"agree": 3, "disagree": 0}, "on_each_pair's_order": {"agree": 3, "disagree": 0}}, "r²SCAN against r²SCAN+rVV10": {"on_each_member's_sign": {"agree": 3, "disagree": 0}, "on_each_pair's_order": {"agree": 3, "disagree": 0}, "mean_difference": -0.6, "mean_absolute_difference_as_percent_of_the_mean_size": 2.1, "mean_absolute_difference_in_changes_between_members_as_percent_of_their_mean_size": 23.6}, "PBEsol against r²SCAN+rVV10": {"on_each_member's_sign": {"agree": 3, "disagree": 0}, "on_each_pair's_order": {"agree": 3, "disagree": 0}, "mean_difference": -0.467, "mean_absolute_difference_as_percent_of_the_mean_size": 1.2, "mean_absolute_difference_in_changes_between_members_as_percent_of_their_mean_size": 6.9}, "LDA against r²SCAN+rVV10": {"on_each_member's_sign": {"agree": 3, "disagree": 0}, "on_each_pair's_order": {"agree": 3, "disagree": 0}, "mean_difference": -3.83, "mean_absolute_difference_as_percent_of_the_mean_size": 9.9, "mean_absolute_difference_in_changes_between_members_as_percent_of_their_mean_size": 18.1}, "HSE06 against r²SCAN+rVV10": {"on_each_member's_sign": {"agree": 3, "disagree": 0}, "on_each_pair's_order": {"agree": 3, "disagree": 0}, "mean_difference": -0.167, "mean_absolute_difference_as_percent_of_the_mean_size": 1.8, "mean_absolute_difference_in_changes_between_members_as_percent_of_their_mean_size": 26.4}}}, {"quantity": "the barrier to uniform reversal across the cation planes, in meV per formula unit", "methods_and_checks": ["DFT, from structures that the learned potential PET-MAD proposed. Each semilocal functional has its own relaxations, and any other method is a single point on those of r²SCAN+rVV10. A barrier is its top over the starting state, so it leaves out the larger climb from any lower structure on the way. Barriers have no measured values. The nearest checks against measurements follow, for r²SCAN+rVV10. The steepest slope of a uniform reversal's energy against its polarisation, on the route where it's least, against the coercive fields along c of (111) HfO2 films with Ce, Y or Zr: 7.7 times as large on 5 values (mark 50%). This missed our marks. Films switch by nuclei and moving walls."], "members": [{"member": "n = 0 (Zr32O64)", "r²SCAN+rVV10": 129.1, "r²SCAN": 142.4, "PBEsol": 134.8, "LDA": 130.7, "HSE06": 163.8, "RPA@r²SCAN": 144.0}, {"member": "n = 1 (Zr32O62NH)", "r²SCAN+rVV10": 128.3, "r²SCAN": 140.3, "PBEsol": 131.6, "LDA": 128.5, "HSE06": 160.2}, {"member": "n = 2 (Zr32O60N2H2)", "r²SCAN+rVV10": 135.4, "r²SCAN": 146.2, "PBEsol": 138.1, "LDA": 136.8, "HSE06": 165.6}], "agreement": {"margin": 2.0, "all methods": {"on_each_member's_sign": {"agree": 3, "disagree": 0}, "on_each_pair's_order": {"agree": 1, "disagree": 0, "too_close_to_tell": 2}}, "r²SCAN against r²SCAN+rVV10": {"on_each_member's_sign": {"agree": 3, "disagree": 0}, "on_each_pair's_order": {"agree": 2, "disagree": 0, "too_close_to_tell": 1}, "mean_difference": 12.0, "mean_absolute_difference_as_percent_of_the_mean_size": 9.2, "mean_absolute_difference_in_changes_between_members_as_percent_of_their_mean_size": 35.2}, "PBEsol against r²SCAN+rVV10": {"on_each_member's_sign": {"agree": 3, "disagree": 0}, "on_each_pair's_order": {"agree": 2, "disagree": 0, "too_close_to_tell": 1}, "mean_difference": 3.9, "mean_absolute_difference_as_percent_of_the_mean_size": 3.0, "mean_absolute_difference_in_changes_between_members_as_percent_of_their_mean_size": 42.3}, "LDA against r²SCAN+rVV10": {"on_each_member's_sign": {"agree": 3, "disagree": 0}, "on_each_pair's_order": {"agree": 2, "disagree": 0, "too_close_to_tell": 1}, "mean_difference": 1.07, "mean_absolute_difference_as_percent_of_the_mean_size": 0.8, "mean_absolute_difference_in_changes_between_members_as_percent_of_their_mean_size": 19.7}, "HSE06 against r²SCAN+rVV10": {"on_each_member's_sign": {"agree": 3, "disagree": 0}, "on_each_pair's_order": {"agree": 1, "disagree": 0, "too_close_to_tell": 2}, "mean_difference": 32.3, "mean_absolute_difference_as_percent_of_the_mean_size": 24.6, "mean_absolute_difference_in_changes_between_members_as_percent_of_their_mean_size": 63.4}}}, {"quantity": "the barrier on the lowest free path found, in meV per formula unit", "methods_and_checks": ["DFT, from structures that the learned potential PET-MAD proposed. Each semilocal functional has its own relaxations, and any other method is a single point on those of r²SCAN+rVV10. A barrier is its top over the starting state, so it leaves out the larger climb from any lower structure on the way. On a free path the rows of atoms needn't reverse in step, so its barrier depends on the cell's size. The main method is r²SCAN+rVV10. The other methods have only the saddle that is highest in the main one. Barriers have no measured values. The nearest checks against measurements follow, for r²SCAN+rVV10. The steepest slope of a uniform reversal's energy against its polarisation, on the route where it's least, against the coercive fields along c of (111) HfO2 films with Ce, Y or Zr: 7.7 times as large on 5 values (mark 50%). This missed our marks. Films switch by nuclei and moving walls."], "members": [{"member": "n = 0 (Zr32O64)", "note": "Its rows are in step at its top.", "r²SCAN+rVV10": 42.2, "r²SCAN": 40.8, "PBEsol": 41.6, "LDA": 38.3, "HSE06": 40.9}, {"member": "n = 1 (Zr32O62NH)", "note": "Its rows are in step at its top.", "r²SCAN+rVV10": 37.9, "r²SCAN": 37.3, "PBEsol": 37.2, "LDA": 34.0, "HSE06": 37.2}, {"member": "n = 2 (Zr32O60N2H2)", "note": "Its rows are in step at its top.", "r²SCAN+rVV10": 34.2, "r²SCAN": 34.5, "PBEsol": 33.6, "LDA": 28.9, "HSE06": 34.9}], "agreement": {"margin": 2.0, "all methods": {"on_each_member's_sign": {"agree": 3, "disagree": 0}, "on_each_pair's_order": {"agree": 3, "disagree": 0}}, "r²SCAN against r²SCAN+rVV10": {"on_each_member's_sign": {"agree": 3, "disagree": 0}, "on_each_pair's_order": {"agree": 3, "disagree": 0}, "mean_difference": -0.567, "mean_absolute_difference_as_percent_of_the_mean_size": 2.0, "mean_absolute_difference_in_changes_between_members_as_percent_of_their_mean_size": 21.3}, "PBEsol against r²SCAN+rVV10": {"on_each_member's_sign": {"agree": 3, "disagree": 0}, "on_each_pair's_order": {"agree": 3, "disagree": 0}, "mean_difference": -0.633, "mean_absolute_difference_as_percent_of_the_mean_size": 1.7, "mean_absolute_difference_in_changes_between_members_as_percent_of_their_mean_size": 1.2}, "LDA against r²SCAN+rVV10": {"on_each_member's_sign": {"agree": 3, "disagree": 0}, "on_each_pair's_order": {"agree": 3, "disagree": 0}, "mean_difference": -4.37, "mean_absolute_difference_as_percent_of_the_mean_size": 11.5, "mean_absolute_difference_in_changes_between_members_as_percent_of_their_mean_size": 17.5}, "HSE06 against r²SCAN+rVV10": {"on_each_member's_sign": {"agree": 3, "disagree": 0}, "on_each_pair's_order": {"agree": 3, "disagree": 0}, "mean_difference": -0.433, "mean_absolute_difference_as_percent_of_the_mean_size": 2.4, "mean_absolute_difference_in_changes_between_members_as_percent_of_their_mean_size": 25.0}}}, {"quantity": "the polarisation that reverses by the tetragonal structure, in μC/cm²", "methods_and_checks": ["DFT, from structures that the learned potential PET-MAD proposed. Each semilocal functional has its own relaxations, and any other method is a single point on those of r²SCAN+rVV10. The nearest checks against measurements follow, for r²SCAN+rVV10. The polarisation by the tetragonal route, against spontaneous ones inferred from Y-doped HfO2 films: 12% off on 3 values (mark 20%). This met our marks. That polarisation, against √3 times the remanent one of (111) HfO2 films with Ce, Y or Zr: 2.1 times as large on 5 values (mark 20%); the changes are 46% off; 2 of 2 go the right way. This missed our marks. A remanent value counts only the part of a film that is polar and switches."], "members": [{"member": "n = 0 (Zr32O64)", "r²SCAN+rVV10": 53.7, "r²SCAN": 51.7, "PBEsol": 54.5, "LDA": 56.4}, {"member": "n = 1 (Zr32O62NH)", "r²SCAN+rVV10": 52.1, "r²SCAN": 50.3, "PBEsol": 52.9, "LDA": 54.7}, {"member": "n = 2 (Zr32O60N2H2)", "r²SCAN+rVV10": 50.5, "r²SCAN": 48.9, "PBEsol": 51.3, "LDA": 52.9}], "agreement": {"margin": 0.3, "all methods": {"on_each_member's_sign": {"agree": 3, "disagree": 0}, "on_each_pair's_order": {"agree": 3, "disagree": 0}}, "r²SCAN against r²SCAN+rVV10": {"on_each_member's_sign": {"agree": 3, "disagree": 0}, "on_each_pair's_order": {"agree": 3, "disagree": 0}, "mean_difference": -1.8, "mean_absolute_difference_as_percent_of_the_mean_size": 3.5, "mean_absolute_difference_in_changes_between_members_as_percent_of_their_mean_size": 12.5}, "PBEsol against r²SCAN+rVV10": {"on_each_member's_sign": {"agree": 3, "disagree": 0}, "on_each_pair's_order": {"agree": 3, "disagree": 0}, "mean_difference": 0.8, "mean_absolute_difference_as_percent_of_the_mean_size": 1.5, "mean_absolute_difference_in_changes_between_members_as_percent_of_their_mean_size": 0.0}, "LDA against r²SCAN+rVV10": {"on_each_member's_sign": {"agree": 3, "disagree": 0}, "on_each_pair's_order": {"agree": 3, "disagree": 0}, "mean_difference": 2.57, "mean_absolute_difference_as_percent_of_the_mean_size": 4.9, "mean_absolute_difference_in_changes_between_members_as_percent_of_their_mean_size": 9.4}}}, {"quantity": "the polarisation that reverses across the cation planes, in μC/cm²", "methods_and_checks": ["DFT, from structures that the learned potential PET-MAD proposed. Each semilocal functional has its own relaxations, and any other method is a single point on those of r²SCAN+rVV10. The nearest checks against measurements follow, for r²SCAN+rVV10. The polarisation by the tetragonal route, against spontaneous ones inferred from Y-doped HfO2 films: 12% off on 3 values (mark 20%). This met our marks. That polarisation, against √3 times the remanent one of (111) HfO2 films with Ce, Y or Zr: 2.1 times as large on 5 values (mark 20%); the changes are 46% off; 2 of 2 go the right way. This missed our marks. A remanent value counts only the part of a film that is polar and switches."], "members": [{"member": "n = 0 (Zr32O64)", "r²SCAN+rVV10": 66.5, "r²SCAN": 67.8, "PBEsol": 66.2, "LDA": 66.1}, {"member": "n = 1 (Zr32O62NH)", "r²SCAN+rVV10": 66.2, "r²SCAN": 67.4, "PBEsol": 65.9, "LDA": 65.9}, {"member": "n = 2 (Zr32O60N2H2)", "r²SCAN+rVV10": 65.8, "r²SCAN": 66.9, "PBEsol": 65.6, "LDA": 65.8}], "agreement": {"margin": 0.3, "all methods": {"on_each_member's_sign": {"agree": 3, "disagree": 0}, "on_each_pair's_order": {"agree": 0, "disagree": 0, "too_close_to_tell": 3}}, "r²SCAN against r²SCAN+rVV10": {"on_each_member's_sign": {"agree": 3, "disagree": 0}, "on_each_pair's_order": {"agree": 2, "disagree": 0, "too_close_to_tell": 1}, "mean_difference": 1.2, "mean_absolute_difference_as_percent_of_the_mean_size": 1.8, "mean_absolute_difference_in_changes_between_members_as_percent_of_their_mean_size": 28.6}, "PBEsol against r²SCAN+rVV10": {"on_each_member's_sign": {"agree": 3, "disagree": 0}, "on_each_pair's_order": {"agree": 1, "disagree": 0, "too_close_to_tell": 2}, "mean_difference": -0.267, "mean_absolute_difference_as_percent_of_the_mean_size": 0.4, "mean_absolute_difference_in_changes_between_members_as_percent_of_their_mean_size": 14.3}, "LDA against r²SCAN+rVV10": {"on_each_member's_sign": {"agree": 3, "disagree": 0}, "on_each_pair's_order": {"agree": 0, "disagree": 0, "too_close_to_tell": 3}, "mean_difference": -0.233, "mean_absolute_difference_as_percent_of_the_mean_size": 0.4, "mean_absolute_difference_in_changes_between_members_as_percent_of_their_mean_size": 57.1}}}]}